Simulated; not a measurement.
{"material": "amorphous Ge₃₇Sb₃₁Se₃₂", "family": "selector and phase-change alloys", "design": {"base": "Sb", "second": "Ge", "second_percent": 37, "third": "Se", "third_percent": 32, "fourth": null, "fourth_percent": 0}, "nominal_atomic_percent": {"Ge": 37.0, "Sb": 31.0, "Se": 32.0}, "method": "One cell of this glass, which learned potentials quenched from the melt and DFT then relaxed. One cell's values scatter about the glass's. The melts were cooled under a load, which was chosen to bring six trial glasses near their measured densities. So fast a quench leaves more disorder than a real glass has, and the composition may really crystallise or unmix. VASP then calculated the cells in r²SCAN+rVV10 at one k-point, without spin. A cell counts as relaxed if no force is over 0.15 eV/Å. A learned potential proposes how the ions follow a strain or a field, and directions in which it slides are pinned. That can leave one cell's modulus a fifth too high. The moduli are Voigt's averages, an upper bound. Neighbours are counted within 0.4 Å of the sum of their covalent radii but not across four-membered rings, and their means are over the atoms. The mean bond length averages each kind of bond's median. The formation energy is from the elements' crystals and molecules, whose runs had their own cutoff and k-meshes, with no correction. The electrons' responses are plain r²SCAN's. The spectrum is of independent electrons on a finer mesh, with the empty bands raised by HSE06's shift. Tauc's line is fitted where α is 100,000 to 400,000 per cm. The index is at 1550 nm, from that spectrum alone. The index leaves out the defects' absorption, below the Tauc gap or under 0.25 eV in r²SCAN. A nearly gapless cell's index can be a fifth from the others'.", "check_against_measurements": {"summary": "Against measurements on chalcogenide films and glasses, this method's mean error, and its root-mean-square error in a change, were: density 3% low and 4% (32 cases, and 1 with no value); Young's modulus 14% low and 20% (32 cases); index 7% high and 11% (18 cases); dielectric constant κ 4% high and 24% (8 cases, and 2 with no value); Tauc gap 22% low and 29% (27 cases). Over amorphous materials of all sorts, they were 1% high and 2% for 50 bond lengths, and 1% high and 13% for 53 coordination numbers. Between like materials the Tauc gap did no better than predicting no change. There were too few cases to judge dielectric constant κ. No formation energy or thermal conductivity was compared.", "properties": {"density": {"bar": "met", "least_change_taken_as_resolved": "10%"}, "Young's modulus": {"bar": "missed, with an error in a change of 20%, against a bar of 13% and 44% for predicting no change", "least_change_taken_as_resolved": "22%"}, "refractive index": {"bar": "missed, with an error in a change of 11%, against a bar of 3.5% and 22% for predicting no change", "least_change_taken_as_resolved": "13%"}, "mean bond length": {"bar": "missed, with an error in a change of 2.7% among films, against a bar of 2% and 22% for predicting no change", "least_change_taken_as_resolved": "4%"}, "mean coordination number": {"bar": "missed, with an error in a change of 13% (15% among films), against a bar of 10% and 69% for predicting no change", "least_change_taken_as_resolved": "17%"}}, "failed": {"Tauc gap, between like materials": "an error in a change of 29%, against a bar of 9% and 24% for predicting no change"}}, "atoms_in_the_cell": {"Ge": 38, "Sb": 32, "Se": 33}, "density_g_per_cm3": 5.314, "youngs_modulus_gpa": 38.833, "mean_coordination": 3.107, "mean_bond_length_angstrom": 2.598, "formation_energy_ev_per_atom": -0.024, "refractive_index": 4.517, "bulk_modulus_gpa": 26.579, "shear_modulus_gpa": 15.453, "hse06_gap_between_levels_at_gamma_ev": 0.69, "failures": ["It gave no response to a field. The electrons didn't reach self-consistency."], "structure_from_the_learned_potential": {"cubic_cell_side_angstrom": 14.245, "positions_angstrom": {"Ge": [[14.037, 0.987, 14.066], [1.715, 5.779, 10.534], [2.879, 6.555, 7.604], [8.374, 10.588, 6.679], [4.954, 5.125, 12.514], [5.597, 10.195, 12.854], [7.367, 2.594, 12.026], [9.424, 5.211, 4.199], [0.144, 1.637, 10.194], [0.724, 4.712, 12.575], [0.168, 1.703, 2.122], [1.871, 5.045, 4.65], [13.229, 2.26, 6.786], [2.503, 2.66, 5.087], [11.392, 9.653, 12.442], [9.346, 11.851, 3.088], [0.291, 11.474, 12.259], [8.864, 10.66, 0.893], [11.995, 7.991, 8.936], [6.502, 3.624, 3.742], [0.135, 8.128, 5.464], [5.929, 8.944, 8.756], [2.031, 13.618, 4.465], [0.633, 5.524, 2.522], [4.845, 2.265, 5.887], [10.996, 1.527, 11.427], [11.32, 1.116, 7.833], [7.136, 6.25, 12.894], [3.885, 6.848, 11.058], [1.932, 5.345, 0.423], [6.736, 13.494, 13.765], [7.731, 8.665, 1.891], [11.649, 1.419, 13.797], [13.16, 3.776, 2.494], [12.205, 3.2, 4.751], [11.263, 0.896, 4.146], [10.653, 13.652, 0.567], [0.959, 2.299, 12.414]], "Sb": [[1.502, 13.13, 14.017], [13.739, 3.852, 8.879], [8.947, 2.308, 8.317], [9.317, 8.48, 4.064], [3.166, 0.781, 12.535], [14.067, 8.826, 12.652], [3.921, 10.764, 9.22], [5.232, 5.643, 2.419], [4.09, 3.763, 0.472], [7.989, 8.828, 12.465], [9.025, 12.39, 13.066], [2.747, 1.345, 2.722], [12.408, 14.097, 9.926], [8.488, 9.292, 9.661], [12.422, 5.45, 12.643], [7.643, 0.209, 6.686], [1.247, 0.834, 6.616], [1.951, 9.528, 7.189], [0.282, 11.877, 7.09], [2.442, 0.387, 9.694], [11.214, 3.889, 0.595], [0.341, 7.996, 9.834], [8.586, 0.685, 10.679], [1.372, 9.315, 1.052], [3.236, 10.336, 4.702], [11.725, 10.9, 6.897], [1.191, 12.077, 9.816], [4.519, 10.809, 1.055], [13.747, 7.911, 2.725], [12.502, 11.794, 1.34], [3.333, 9.399, 11.667], [11.234, 3.984, 10.382]], "Se": [[7.535, 6.282, 1.073], [5.411, 12.481, 12.006], [3.717, 6.4, 5.226], [0.985, 11.513, 3.871], [13.257, 14.149, 3.261], [5.188, 6.623, 8.981], [0.204, 5.807, 6.203], [5.8, 1.343, 3.842], [6.007, 12.849, 1.679], [7.596, 11.739, 4.621], [11.817, 10.321, 9.496], [7.923, 12.448, 8.288], [4.026, 12.673, 5.473], [9.427, 0.048, 2.634], [3.051, 7.454, 0.331], [9.813, 7.045, 9.356], [12.218, 12.063, 12.573], [6.44, 4.023, 6.114], [11.532, 11.209, 3.813], [10.797, 13.776, 6.083], [10.676, 4.472, 6.049], [5.27, 0.843, 7.717], [7.738, 6.636, 5.05], [12.052, 8.257, 6.408], [11.051, 9.567, 0.724], [8.752, 4.539, 12.415], [10.775, 6.627, 2.884], [6.139, 9.34, 6.433], [5.566, 9.115, 2.694], [8.742, 3.341, 2.95], [2.611, 4.322, 8.785], [5.4, 3.379, 10.942], [6.848, 1.611, 14.165]]}}, "structure_relaxed_by_dft": {"cubic_cell_side_angstrom": 14.251, "positions_angstrom": {"Ge": [[14.084, 0.961, 14.119], [1.709, 5.708, 10.474], [3.036, 6.563, 7.625], [8.266, 10.632, 6.613], [4.986, 5.242, 12.579], [5.663, 10.157, 12.727], [7.333, 2.63, 12.046], [9.415, 5.278, 4.258], [0.111, 1.656, 10.184], [0.779, 4.692, 12.574], [0.212, 1.638, 2.176], [1.872, 5.041, 4.66], [13.217, 2.265, 6.795], [2.503, 2.654, 5.023], [11.462, 9.439, 12.496], [9.282, 11.916, 3.073], [0.24, 11.559, 12.201], [8.891, 10.639, 0.911], [11.96, 7.704, 8.739], [6.513, 3.655, 3.784], [0.138, 8.163, 5.377], [5.873, 9.063, 8.837], [2.193, 13.544, 4.459], [0.675, 5.491, 2.512], [4.814, 2.301, 5.931], [10.999, 1.522, 11.419], [11.291, 1.084, 7.797], [7.213, 6.345, 12.852], [3.819, 6.868, 11.067], [1.985, 5.332, 0.424], [6.706, 13.525, 13.755], [7.64, 8.748, 1.958], [11.704, 1.361, 13.781], [13.21, 3.734, 2.488], [12.215, 3.216, 4.738], [11.234, 0.93, 4.109], [10.648, 13.613, 0.525], [0.948, 2.26, 12.432]], "Sb": [[1.54, 13.117, 14.008], [13.709, 3.878, 8.901], [8.925, 2.289, 8.366], [9.231, 8.578, 4.166], [3.173, 0.75, 12.515], [0.078, 8.862, 12.641], [3.733, 10.819, 9.299], [5.298, 5.727, 2.451], [4.182, 3.796, 0.546], [8.244, 8.913, 12.346], [8.972, 12.337, 13.082], [2.85, 1.339, 2.662], [12.398, 14.085, 9.914], [8.527, 9.256, 9.543], [12.454, 5.441, 12.67], [7.616, 0.249, 6.679], [1.226, 0.822, 6.582], [1.806, 9.43, 7.342], [0.239, 11.815, 6.893], [2.418, 0.448, 9.6], [11.277, 3.827, 0.589], [0.206, 7.817, 9.824], [8.553, 0.69, 10.721], [1.407, 9.331, 1.137], [3.417, 10.226, 4.974], [11.739, 10.884, 7.068], [1.096, 12.175, 9.705], [4.498, 10.863, 0.873], [13.774, 7.851, 2.661], [12.488, 11.808, 1.422], [3.234, 9.407, 11.746], [11.23, 4.007, 10.387]], "Se": [[7.577, 6.381, 1.065], [5.388, 12.52, 11.988], [3.782, 6.343, 5.213], [1.296, 11.469, 3.616], [13.242, 14.088, 3.315], [5.251, 6.682, 9.033], [0.178, 5.834, 6.173], [5.81, 1.354, 3.89], [5.925, 12.895, 1.645], [7.493, 11.808, 4.569], [11.963, 10.002, 9.534], [7.911, 12.468, 8.271], [4.007, 12.619, 5.794], [9.386, 0.081, 2.537], [3.122, 7.431, 0.464], [9.709, 6.936, 9.235], [12.119, 11.942, 12.494], [6.472, 4.01, 6.169], [11.44, 11.287, 3.835], [10.671, 13.812, 6.017], [10.709, 4.5, 6.069], [5.258, 0.886, 7.764], [7.715, 6.674, 5.153], [11.964, 8.374, 6.239], [11.061, 9.524, 0.798], [8.75, 4.534, 12.432], [10.697, 6.749, 2.934], [6.038, 9.343, 6.427], [5.433, 9.225, 2.655], [8.754, 3.371, 3.029], [2.699, 4.312, 8.724], [5.383, 3.474, 10.981], [6.862, 1.623, 14.196]]}}, "run_times": ["melt and quench on a learned NEP in LAMMPS, and an anneal on PET-MAD-S 1.6, 6 runs (97 to 103 atoms): 792 to 1,277 s each on 4 vCPUs (AMD EPYC, Intel Xeon).", "r²SCAN+rVV10 relaxation in VASP, 6 runs (97 to 103 atoms): 567 to 1,208 s each on 16 vCPUs (AMD EPYC).", "r²SCAN response to a field in VASP, 3 runs (97 to 103 atoms): 2,648 to 2,797 s each on 16 vCPUs (AMD EPYC).", "r²SCAN+rVV10 force constants in VASP, 3 runs (97 to 103 atoms): 427 to 681 s each on 16 vCPUs (AMD EPYC, Intel Xeon).", "r²SCAN+rVV10 elastic constants in VASP, 6 runs (97 to 103 atoms): 722 to 1,127 s each on 16 vCPUs (AMD EPYC, Intel Xeon).", "HSE06 levels in VASP, 4 runs (97 to 103 atoms): 144 to 260 s each on 16 vCPUs (AMD EPYC, Intel Xeon).", "r²SCAN optical spectrum in VASP, 4 runs (97 to 103 atoms): 345 to 675 s each on 16 vCPUs (AMD EPYC, Intel Xeon).", "r²SCAN response to a field in VASP, with no result: 9,234 s on 16 vCPUs (AMD EPYC)."]}